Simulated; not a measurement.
{"formula": "Sr2Fe2OSe2F2", "space_group": "I4/mmm", "property": "infrared spectrum", "method": {"name": "r²SCAN, from the harmonic vibrations at Γ and the Born charges, with those charges from Berry phases, and with the electronic permittivity in HSE06", "program": "dft", "known_error": "In our tests of r²SCAN on 200 measured infrared and Raman lines of 41 crystals, half of the frequencies were within 1.6% and nine in ten within 7%, soft ones worst, but no intensity was compared with a measurement; none of those tests was on a magnet."}, "notes": ["In our tests HSE06's electronic permittivity was 5% below the measured one in MnO, and 7 to 25% below PBEsol+U's in four oxides.", "By symmetry, the optical modes are 2A1g + B1g + 3Eg, seen in Raman spectra alone; 4A2u + 5Eu, seen in infrared spectra alone; and B2u, seen in neither.", "Only a few kinds of bond are examined in naming a mode's motion, so it may also stretch others.", "The magnetic order has less symmetry than the atoms, and the modes are averaged over its domains, so any splitting that it causes is left out.", "The lines are at their harmonic, transverse frequencies. Stability away from Γ wasn't calculated. Intensities are areas, averaged over directions and for a mole of the formula as it's written. A relative one has the largest as 100, and is null where symmetry forbids the line. Brackets give the direction of the field that is absorbed. Only the main shares of the kinetic energy are given.", "The remaining notes are on the crystal's structure and ground state.", "r²SCAN can choose the wrong magnetic order, or give one to a crystal that really has none.", "r²SCAN puts the magnetic metals Cr, Fe and Co too low in energy beside many of their compounds, so this crystal's energy above the hull may be too high."], "caution": "The crystal's structure or ground state is in some doubt; see the notes after the results.", "values": {"infrared_active_lines": 9, "strongest_line_cm-1": 416, "its_intensity_km_per_mol": 1730, "total_intensity_km_per_mol": 4024, "highest_polar_longitudinal_frequency_cm-1": 494, "lines": [{"frequency_cm-1": 77, "symmetry": "A2u (∥ c)", "relative_intensity": 7, "raman_active": false, "kinetic_energy": "Sr 54%, Se 17%"}, {"frequency_cm-1": 81, "symmetry": "Eu (⊥ c)", "relative_intensity": 0, "raman_active": false, "kinetic_energy": "Fe 43%, Sr 41%"}, {"frequency_cm-1": 95, "symmetry": "B2u", "relative_intensity": null, "raman_active": false, "kinetic_energy": "Fe 100%"}, {"frequency_cm-1": 101, "symmetry": "Eg", "relative_intensity": null, "raman_active": true, "kinetic_energy": "Sr 54%, Se 46%"}, {"frequency_cm-1": 136, "symmetry": "Eg", "relative_intensity": null, "raman_active": true, "kinetic_energy": "Se 54%, Sr 44%"}, {"frequency_cm-1": 141, "symmetry": "Eu (⊥ c)", "relative_intensity": 45, "raman_active": false, "kinetic_energy": "Se 58%, Fe 34%"}, {"frequency_cm-1": 152, "symmetry": "A1g", "relative_intensity": null, "raman_active": true, "kinetic_energy": "Se 53%, Sr 47%"}, {"frequency_cm-1": 163, "symmetry": "Eu (⊥ c)", "relative_intensity": 2, "raman_active": false, "kinetic_energy": "Fe 91%"}, {"frequency_cm-1": 168, "symmetry": "A2u (∥ c)", "relative_intensity": 12, "raman_active": false, "kinetic_energy": "Fe 44%, Se 44%"}, {"frequency_cm-1": 190, "symmetry": "A1g", "relative_intensity": null, "raman_active": true, "kinetic_energy": "Sr 53%, Se 47%"}, {"frequency_cm-1": 232, "symmetry": "Eu (⊥ c)", "relative_intensity": 34, "raman_active": false, "kinetic_energy": "F 82%, Sr 17%"}, {"frequency_cm-1": 234, "symmetry": "B1g", "relative_intensity": null, "raman_active": true, "kinetic_energy": "F 100%"}, {"frequency_cm-1": 251, "symmetry": "A2u (∥ c)", "relative_intensity": 20, "raman_active": false, "kinetic_energy": "O 57%, F 29%"}, {"frequency_cm-1": 301, "symmetry": "Eg", "relative_intensity": null, "raman_active": true, "kinetic_energy": "F 98%"}, {"frequency_cm-1": 322, "symmetry": "A2u (∥ c)", "relative_intensity": 15, "raman_active": false, "kinetic_energy": "F 56%, O 22%"}, {"frequency_cm-1": 416, "symmetry": "Eu (⊥ c)", "relative_intensity": 100, "raman_active": false, "kinetic_energy": "O 89%", "motion": "stretches Fe–O"}]}, "structure": {"cell": {"a": 4.069, "c": 18.755}, "sites": [["Sr", "4e", 0, 0, 0.1746], ["Fe", "4c", 0, 0.5, 0], ["O", "2a", 0, 0, 0], ["Se", "4e", 0, 0, 0.4042], ["F", "4d", 0, 0.5, 0.25]], "relaxed_in": "r²SCAN", "starting_structure": "a calculated one from the Materials Project"}, "ground_state": {"method": "r²SCAN", "program": "dft", "energy_above_hull_meV_per_atom": 26, "magnetic_order": "antiferromagnetic"}, "notes_on_the_results": {"notes": ["The Born charges, as means over directions and each element's atoms, are 2.80 for Sr, 2.15 for Fe, −2.79 for O, −1.89 for Se and −1.66 for F. A line's dipole needn't follow from the mean Born charges, since their principal values run from 0.94 to 2.97 for Fe, from −3.74 to −0.90 for O, from −2.12 to −1.44 for Se and from −2.29 to −1.34 for F.", "The remaining notes are on the crystal's structure and ground state.", "Without a U, the gap in r²SCAN of a compound with moments on an open d shell can be several times too narrow."]}, "run_times": {"this_property": ["r²SCAN finite-difference Γ-point phonons with their ground state (36 atoms, 75 k-points, spin-polarised): 49 min on 16 vCPUs (AMD EPYC).", "r²SCAN single point with Berry-phase polarisation, 35 runs (36 atoms, 100 k-points, spin-polarised): 7.6 to 20 min each on 16 vCPUs (AMD EPYC), summing to 8.7 h.", "HSE06 single point (36 atoms, 18 k-points, spin-polarised): 2.1 min on 16 vCPUs (AMD EPYC).", "HSE06 DFPT permittivity and Born charges with their ground state (36 atoms, 18 k-points, further k-points of its own for the field's response, spin-polarised): 29 min on 32 vCPUs (AMD EPYC).", "Together these used 168 vCPU-hours."]}}